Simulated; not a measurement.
{"formula": "URuSb2", "space_group": "P4/nmm", "property": "relaxed structure and formation energy", "method": {"name": "r²SCAN", "program": "dft", "known_error": "On compounds of Pa to Cm in our tests, with or without rVV10, it missed over 50 measured formation enthalpies by 0.07 to 0.08 eV per atom and 147 volumes by 2.2% on average. Its competing phases and elements may have used any of our builds."}, "notes": ["In our tests the cohesive energies of 22 transition metals missed by 0.4 eV per atom on average, and a compound carries its elements' errors in proportion.", "In our tests the cohesive energies of Th to Cm missed by up to 1 eV per atom.", "The states at the Fermi level are averaged over about 0.1 eV.", "A label such as Sb1 counts that element's sites, in the structure's order.", "Our list of phases has no other structure of this formula, so none was compared.", "A partly filled 5f shell has several states in r²SCAN, and a calculation can end in one that is up to 0.1 eV per atom above the lowest, with another gap and another ranking of the magnetic orders. In our tests, r²SCAN's volumes for metals with moments on uranium ran from 4% too small to 7% too large.", "The moments on uranium are the spins alone, without the orbital moment, which opposes the spin and is usually as large or larger. The real moments on uranium, and their order, may be quite different, and in many such metals they vanish.", "Uranium has no stable isotope, so this crystal is radioactive.", "DFT can miss strong correlation in the 5f bands of uranium, so the real states at the Fermi level may be quite different.", "r²SCAN can give a metal moments that are too large, or that the real one lacks, and can choose the wrong order."], "values": {"formation_energy_eV_per_atom": -0.516, "energy_above_hull_meV_per_atom": 0, "cohesive_energy_eV_per_atom": 4.73, "band_gap_eV": 0.0, "states_at_fermi_level_per_eV_per_atom": 0.68, "unenhanced_sommerfeld_coefficient_mJ_per_K2_per_mol_of_atoms": 1.6, "density_g_per_cm3": 10.56, "volume_Å3_per_atom": 22.9, "magnetic_order": "antiferromagnetic", "kind_of_order_is_decided_in_this_method": true, "net_moment_μB_per_formula_unit": 0.0, "formation_energy_with_spin_orbit_eV_per_atom": -0.517, "band_gap_with_spin_orbit_eV": 0.0, "states_at_fermi_level_with_spin_orbit_per_eV_per_atom": 0.7, "dimensions_of_bonding": 3, "is_polar": false, "nearest_neighbours_Å": {"Ru–Sb": 2.66, "Sb–Sb": 3.11, "U–Ru": 3.14}, "neighbours": {"U": "4 Ru at 3.14 Å and 8 Sb (4 at 3.20 and 4 at 3.32 Å) [1 more Sb at 3.73 Å]", "Ru": "4 Sb at 2.66 Å, 4 Ru at 3.11 Å and 4 U at 3.14 Å", "Sb1": "4 Sb at 3.11 Å and 4 U at 3.32 Å", "Sb2": "4 Ru at 2.66 Å and 4 U at 3.20 Å [1 more U at 3.73 Å]"}, "lowest_mixture_of_other_formulas": [{"formula": "U4Ru7Sb6", "space_group": "Im-3m", "share_of_atoms": 0.354, "formation_energy_eV_per_atom": -0.477, "structure_is_by_analogy": true}, {"formula": "USb", "space_group": "R-3m", "share_of_atoms": 0.333, "formation_energy_eV_per_atom": -0.744, "structure_is_from": "the Materials Project"}, {"formula": "RuSb2", "space_group": "Pnnm", "share_of_atoms": 0.312, "formation_energy_eV_per_atom": -0.286, "structure_is_from": "the Materials Project"}], "energy_above_that_mixture_meV_per_atom": -10}, "structure": {"origin_choice": 2, "cell": {"a": 4.405, "c": 9.441}, "sites": [["U", "2c", 0.25, 0.25, 0.2367], ["Ru", "2a", 0.75, 0.25, 0], ["Sb", "2b", 0.75, 0.25, 0.5], ["Sb", "2c", 0.25, 0.25, 0.8416]], "relaxed_in": "r²SCAN", "before_relaxation": {"source": "a calculated one from the Materials Project", "space_group": "P4/nmm", "origin_choice": 2, "cell": {"a": 4.398, "c": 9.48}, "sites": [["U", "2c", 0.25, 0.25, 0.2366], ["Ru", "2a", 0.75, 0.25, 0], ["Sb", "2b", 0.75, 0.25, 0.5], ["Sb", "2c", 0.25, 0.25, 0.8423]]}}, "measured": ["The measured magnetic order is antiferromagnetic (quoted by Torikachvili et al., arXiv:1105.4277, 2011).", "A real order can be non-collinear, or repeat over a longer distance than any of the few arrangements that are calculated."], "notes_on_the_results": {"notes": ["DFT reaches this structure both by itself and after a learned potential has taken the relaxation's first steps. No distortion of lower symmetry was looked for, except any that an order of spins or orbitals brings, so the crystal may be unstable against one.", "The values with spin–orbit coupling rest on a further run, with no atom moved and the spins started along c. All the others leave it out. With Pa to Cm we haven't tested the coupling's effect on the formation energy, which can differ much between functionals. The coupling's change in the states at the Fermi level is only rough, above all near a band's edge, since its tetrahedra aren't corrected for the bands' curvature.", "The hull is built from a list of measured and predicted phases of these elements, in the same method. Most of those were relaxed by a learned potential and then loosely by DFT, which in a few left the potential's cell as it was. Where a further search of such a phase's structure and magnetic order ended lower and lowers the hull, that result counts.", "The formation energy is relative to α-U, hcp Ru and rhombohedral Sb.", "The relaxed crystal is itself among the listed phases, one from the Materials Project, and the Materials Project or the COD lists a sample in its space group."]}, "run_times": {"relaxation_and_ground_state": ["r²SCAN single point, 10 runs (8 atoms): from 32 s (64 k-points, spin-polarised) to 4.3 min (486 k-points, spin-polarised) on 4 vCPUs (AMD EPYC), summing to 16 min.", "r²SCAN single point, 4 runs (16 atoms, spin-polarised, light settings): from 24 s (196 k-points) to 49 s (150 k-points) on 16 vCPUs (AMD EPYC), summing to 2.5 min.", "r²SCAN relaxation, 3 runs (8 atoms, spin-polarised): from 64 s (216 k-points, 7 steps) to 1.9 min (486 k-points, 4 steps) on 16 vCPUs (AMD EPYC), summing to 4.1 min.", "r²SCAN relaxation (8 atoms, 72 k-points, spin-polarised, 4 steps): 71 s on 4 vCPUs (AMD EPYC).", "r²SCAN single point with band energies (8 atoms, 486 k-points, bands at 126 k-points, spin-polarised): 79 s on 16 vCPUs (AMD EPYC).", "r²SCAN single point with density of states (8 atoms, 147 k-points, 1,176-point k-mesh for the density of states, spin-polarised): 29 s on 16 vCPUs (AMD EPYC).", "r²SCAN+SOC single point with density of states (8 atoms, 147 k-points, 1,176-point k-mesh for the density of states): 2.9 min on 16 vCPUs (AMD EPYC).", "Together these used 4.1 vCPU-hours."]}}